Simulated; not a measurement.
{"formula": "Ca3Au5", "space_group": "P-62m", "property": "Mössbauer parameters", "of": {"nucleus": "197Au"}, "method": {"name": "r²SCAN", "program": "dft", "known_error": "Those of linear gold(I) were 11 to 38% too small, and those of square-planar gold(III) up to 1.9 mm/s off, most of all where the measured one is near zero."}, "notes": ["Spin–orbit coupling is left out, which can move the gradients at and beside Au. In our tests it moved some heavy elements' by next to nothing, and Bi's in Bi₂Se₃ by over half.", "The line was fitted to shifts from −1.47 to +2.45 mm/s, so one outside that range may be further off."], "values": {"sites": {"Au1": {"isomer_shift_mm_per_s": null, "quadrupole_splitting_mm_per_s": 2.87, "Vzz_1e21_V_per_m2": 27.1, "asymmetry": 0, "Vzz_axis": "along c"}, "Au2": {"isomer_shift_mm_per_s": null, "quadrupole_splitting_mm_per_s": 3.08, "Vzz_1e21_V_per_m2": 27.3, "asymmetry": 0.62, "Vzz_axis": "along c"}}}, "structure": {"cell": {"a": 7.27, "c": 3.979}, "sites": [["Ca", "3f", 0.3752, 0, 0], ["Au", "2d", "1/3", "2/3", 0.5], ["Au", "3g", 0.7677, 0, 0.5]], "relaxed_in": "r²SCAN", "starting_structure": "a calculated one, made by putting other elements into a structure from the Materials Project or the Crystallography Open Database and relaxing it with the learned potential PET-OMat"}, "ground_state": {"method": "r²SCAN", "program": "dft", "energy_above_hull_meV_per_atom": 0, "magnetic_order": "none"}, "notes_on_the_results": {"notes": ["The parameters are for atoms at rest. Velocities are for the γ ray of 77.3 keV. The splitting has the sign of eQVzz, for the ground level's tabulated quadrupole moment Q of +547 mb (Stone, IAEA, INDC(NDS)-0833, 2021). A site's number counts its element's sites in the structure's order.", "At Au1 the isomer shift comes out as +6.11 mm/s.", "At Au2 the isomer shift comes out as +4.65 mm/s.", "By Löwdin's projections in the DFT code, Au1's d orbitals hold 9.71 electrons, and dxy + dx²−y² − (dxz + dyz)/2 − dz² is +0.01, with z along the axis of Vzz; Au2's d orbitals hold 9.74 electrons, and dxy + dx²−y² − (dxz + dyz)/2 − dz² is −0.02, with z along the axis of Vzz. These counts move charge from anions to cations, so they compare only between sites with like neighbours, and to about 0.03 electron. A positive imbalance makes Vzz more positive, but uneven p orbitals, which aren't counted, often outweigh it.", "The isomer shift is against a source in Pt, from the density at the nucleus by a straight line that is fitted to the measured shifts of 12 sites. It misses those by nearly a fifth of their range, so the shift isn't given as a value."]}, "run_times": {"this_property": ["r²SCAN single point with electric field gradients (8 atoms, 3,024 k-points): 2.2 min on 4 vCPUs (Intel Xeon).", "r²SCAN single point with electric field gradients on a coarser k-mesh as a check (8 atoms, 1,296 k-points): 58 s on 4 vCPUs (Intel Xeon).", "r²SCAN single point (8 atoms, 637 k-points): 24 s on 4 vCPUs (AMD EPYC).", "Together these used 14 vCPU-minutes."]}}